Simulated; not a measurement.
{"formula": "AgScSe2", "space_group": "P-3m1", "property": "lattice thermal conductivity", "of": {"temperature_K": 600}, "method": {"name": "the phonons' Boltzmann equation with three-phonon, four-phonon and isotope scattering, and wave-like tunnelling between branches, on forces from r²SCAN", "program": "The DFT code, phono3py 4.13 and FourPhonon 1.3, with our own scripts for the force constants", "known_error": "In our tests near 300 K, some in PBEsol, crystals that were too anharmonic for this method or had imaginary modes came out at 0.3 to 4 times the measured value."}, "notes": ["The crystal is taken as perfectly ordered, and any mixing of its elements on one kind of site, as in a solid solution, would usually lower the conductivity, and greatly if their masses differ widely.", "Wavevectors q are in the reciprocal axes of the conventional cell.", "The remaining notes are on the crystal's structure and ground state.", "r²SCAN puts Cu's and Ag's filled d levels too high, so such a compound's gap is typically 0.6 to 1.1 eV too narrow, and can close."], "caution": "Some of these results are doubtful; see the notes after them.", "values": {"conductivity_W_per_m_K": null}, "structure": {"cell": {"a": 3.896, "c": 6.627}, "sites": [["Ag", "1a", 0, 0, 0], ["Sc", "1b", 0, 0, 0.5], ["Se", "2d", "1/3", "2/3", 0.2683]], "relaxed_in": "r²SCAN", "starting_structure": "a calculated one from the Materials Project"}, "ground_state": {"method": "r²SCAN", "program": "dft", "energy_above_hull_meV_per_atom": 0, "magnetic_order": "none"}, "notes_on_the_results": {"notes": ["The conductivity isn't settled, since in displacements as large as thermal motion's at 600 K the cubic forces are 30.6% of the harmonic ones, and we trust force constants of the lattice at rest only up to 30%. The fitted force constants give no imaginary phonon.", "Its phonons' widths are on average 21.6% of their frequencies, counting none as over 100%, where we trust this perturbation theory only up to 8%. Without four-phonon scattering, whose calculated rates are unsure once they are so high, the mean width would be 12.9%. The solution itself came to 0.59 W/(m K), as a mean over directions. That and the figures below may be far off, and count as no values. In our tests, crystals that were too anharmonic mostly came out at 0.4 to 0.9 times their measured conductivities, but CuI at 4 times. The force constants were fitted to the forces in 108 randomly displaced supercells, with Born charges found by perturbation theory with r²SCAN.", "By direction, the solution came to 0.69 W/(m K) in the plane of a and b, and 0.38 along c.", "The heat capacity is 1.88 MJ/(m³ K). In displacements as large as classical thermal motion's, the cubic forces are 31% of the harmonic ones. The strongest bonds set that figure, which says little of a loosely held atom. Over all the modes, most of which carry little heat, the phonons' widths are on average 21.6% of their frequencies, and would be 12.9% without four-phonon scattering. Four-phonon collisions make 35% of the scattering of those that carry the heat.", "Half of the heat is carried by phonons below 113 cm⁻¹, and nine tenths below 246, in a spectrum that reaches 299. Half is carried by free paths of over 0.70 nm, in modes that hold 6.6% of the heat capacity. Half is carried by phonons that are faster than 2.1 km/s, and half by those that live longer than 0.31 ps. These medians follow whichever modes still carry the heat, so more scattering can raise them.", "By frequency, in steps of 50 cm⁻¹ from zero, the shares of the heat are 30, 14, 17, 10, 21 and 8%. By branch, counted from the lowest at each wavevector, the first 6 carry 5, 17, 10, 7, 10 and 7%, and the other 6 together 44%.", "These are the 8 modes with the largest shares of the heat on this mesh of 3,971 wavevectors, each with its number of equivalent wavevectors, its frequency, speed and lifetime, and their joint share: branch 2 at q = (1/19, 0, 0), ×6, 12 cm⁻¹, 2.1 km/s, 29 ps, 5.0%; branch 3 at q = (1/19, 0, 0), ×6, 22 cm⁻¹, 3.9 km/s, 5.4 ps, 3.1%; branch 3 at q = (0, 0, 1/11), ×2, 20 cm⁻¹, 4.2 km/s, 8.7 ps, 1.8%; branch 2 at q = (0, 1/19, 1/11), ×6, 15 cm⁻¹, 2.1 km/s, 12 ps, 1.6%; branch 2 at q = (1/19, 0, 1/11), ×6, 15 cm⁻¹, 2.2 km/s, 9.8 ps, 1.5%; branch 11 at q = (1/19, 0, 1/11), ×6, 220 cm⁻¹, 10 km/s, 0.28 ps, 0.7%; branch 3 at q = (1/19, 0, 1/11), ×6, 27 cm⁻¹, 3.6 km/s, 1.6 ps, 0.7%; branch 11 at q = (0, 1/19, 1/11), ×6, 218 cm⁻¹, 9.9 km/s, 0.28 ps, 0.6%. The modes nearest Γ also stand for the longer waves that the mesh misses, so their shares, and those of the lowest frequencies, depend on the mesh. The four-phonon rates are sampled at random, so the lifetime and share of a mode that is scattered mostly that way can be far off.", "It would be 43% higher without four-phonon scattering, the same with one isotope of each element, and 1% lower by relaxation times, which treat every collision as resisting the flow. Tunnelling between modes gives 39% of it, or 0.23 W/(m K), which is left out of the shares of the heat above. Our own correction for the longest sound waves, which phono3py's mesh samples poorly, gives 4% of the conductivity. In grains of 100 nm, whose walls scatter every phonon, it is 0.57 W/(m K), or 97% as much. Of the heat in those grains, tunnelling aside, half is carried below 119 cm⁻¹ and nine tenths below 247, and the lowest three branches carry 29%. With the bulk crystal's tunnelling, the conductivity within such a grain is 0.67 W/(m K) along a, 0.67 along b and 0.36 along c. Tunnelling isn't calculated again for the mean values without four-phonon scattering, with one isotope of each element and in grains, but is held at 0.23 W/(m K).", "By the fitted force constants, the lowest optical mode at Γ is 51 cm⁻¹, moving the atoms mostly perpendicular to c, with 65% of its kinetic energy on Ag, 24% on Se and 11% on Sc; and the lowest mode of the waves that double the cell, at A, is 32 cm⁻¹, moving the atoms mostly perpendicular to c, with 74% of its kinetic energy on Se and 26% on Sc. Under 40 cm⁻¹ the fit can be off by tens of cm⁻¹, and can hide a weak instability.", "At 600 K its phonons are strongly damped. Heat then also shifts their frequencies, which is left out, and can change the value by a third or more.", "A separate calculation of its harmonic spectrum, by frozen waves, found no imaginary mode at its own wavevectors."]}, "run_times": {"this_property": ["Drawing of randomly displaced supercells: 2 s on 4 vCPUs (Intel Xeon).", "r²SCAN single point, 100 runs: from 13 s (16 atoms, 20 k-points) to 46 s (32 atoms, 12 k-points) on 4 vCPUs (AMD EPYC), summing to 45 min.", "r²SCAN single point, 12 runs: from 12 s (28 atoms, 20 k-points) to 28 s (32 atoms, 36 k-points) on 16 vCPUs (AMD EPYC), summing to 3.6 min.", "r²SCAN DFPT permittivity and Born charges with their ground state (4 atoms, 196 k-points, 726-point k-mesh for the density and further k-points of its own for the field's response): 62 s on 4 vCPUs (AMD EPYC).", "phono3py and FourPhonon, phonon Boltzmann transport with three-phonon scattering and randomly sampled four-phonon processes, after a fit of force constants to given forces (4 atoms, 3,971 three-phonon q-points): 8.6 min on 16 vCPUs (AMD EPYC).", "Together these used 6.3 vCPU-hours."]}}